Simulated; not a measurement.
{"formula": "Ti3AlC4", "space_group": "Pm-3m", "property": "electric field gradients and quadrupole couplings", "method": {"name": "r²SCAN", "program": "dft", "known_error": "In our tests on 74 crystals, 83 quadrupole couplings of various elements lay typically 10% from the measured ones, and within 25% four times in five, though small ones can be far off."}, "notes": ["The gradients are for atoms at rest. Vzz is the tensor's principal value of largest size. A coupling is the size of eQVzz/h, for the isotope's tabulated quadrupole moment Q (Stone, IAEA, INDC(NDS)-0833, 2021). A site's number counts its element's sites in the structure's order."], "values": {"sites": {"Ti": {"Vzz_1e21_V_per_m2": -1.45, "asymmetry": 0.0, "Vzz_axis": "along ⟨100⟩ (towards a neighbouring C)", "isotope": "49Ti", "quadrupole_coupling_size_MHz": 8.66, "highest_NQR_line_MHz": 1.86}, "Al": {"Vzz_1e21_V_per_m2": 0.0}, "C1": {"Vzz_1e21_V_per_m2": 0.0}, "C2": {"Vzz_1e21_V_per_m2": 0.43, "asymmetry": 0.0}}}, "structure": {"cell": {"a": 4.314}, "sites": [["Ti", "3c", 0, 0.5, 0.5], ["Al", "1a", 0, 0, 0], ["C", "1b", 0.5, 0.5, 0.5], ["C", "3d", 0.5, 0, 0]], "relaxed_in": "r²SCAN", "starting_structure": "an ordered model of a disordered alloy, made by putting other elements into a structure from the Materials Project or the Crystallography Open Database and relaxing it with the learned potential PET-OMat"}, "ground_state": {"method": "r²SCAN", "program": "dft", "energy_above_hull_meV_per_atom": 233, "magnetic_order": "none"}, "notes_on_the_results": {"notes": ["Among the atoms of Ti, Vzz lies along 3 different directions.", "At C2, a coarser mesh of k-points may change the gradient by up to a quarter, or by 0.04 × 10²¹ V/m² where it is small."]}, "run_times": {"this_property": ["r²SCAN single point with electric field gradients, 2 runs (8 atoms): 5 s (2,916 k-points) and 9 s (5,324 k-points) on 4 vCPUs (AMD EPYC)."]}}